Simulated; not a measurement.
{"formula": "Cs3Sc2NpTe6", "space_group": "C2/m", "property": "refractive index and optical absorption", "method": {"name": "r²SCAN+rVV10 by independent particles, moved to HSE06's gap, without excitons, local fields, phonons or spin–orbit coupling", "program": "dft", "known_error": "We have no test on magnets, and in our tests on 54 other crystals with direct gaps over 1.2 eV, it missed the refractive index measured below the gap by 3% on average."}, "notes": ["In a magnet one shift for all transitions is crude, and those within an ion's own shell, which colour many such crystals, are missing. Its magnetic order, with its orbitals, has less symmetry than the given structure, and so adds to any difference between polarisations. Domains, or warmth, would average that part out. With Np, spin–orbit coupling could lower the edge by anything from almost nothing to about 1.2 eV, and no value from this spectrum is corrected for that. If p, d or f levels of Np and Te form a band edge, spin–orbit coupling mixes them, which can brighten a weak or forbidden transition, though not one that parity forbids, and can shrink the spread between polarisations. r²SCAN+rVV10 misplaces the f levels of Np, so the transitions from or to them are unreliable.", "Spin–orbit coupling, which is left out, splits a partly filled f shell, and may change the gap and this spectrum markedly.", "The onsets share the error of HSE06's gap. We have no test on such magnets, and in our tests on four magnetic dioxides of actinides HSE06 missed the measured gap by 0.3 eV on average.", "The remaining notes are on the crystal's structure and ground state.", "A partly filled 5f shell has several states in r²SCAN, and a calculation can end in one that is up to 0.1 eV per atom above the lowest, with another gap and another ranking of the magnetic orders.", "The ground state's moments on neptunium are the spins alone, without the orbital moments that spin–orbit coupling brings. The real moments on neptunium, and their order, may be quite different, or they may vanish.", "The ground state's band edges weren't searched for again with spin–orbit coupling, so its gap with that may be too wide. The ground state's two gaps alone don't show whether spin–orbit coupling has inverted the bands.", "With moments on an open 5f shell, the gap in r²SCAN+rVV10 was typically one to two thirds of HSE06's in our tests, both without spin–orbit coupling, which may narrow them.", "With spin–orbit coupling a gap in r²SCAN+rVV10 is usually too narrow, unless the bands are inverted, so it needn't be nearer the real one than the gap without.", "r²SCAN+rVV10 can choose the wrong magnetic order, or give one to a crystal that really has none."], "caution": "The crystal's structure or ground state is in some doubt; see the notes after the results.", "values": {"refractive_index_at_long_wavelengths": 2.58, "electronic_permittivity": 6.64, "refractive_index_at_589_nm": 3.1, "refractive_index_at_589_nm_by_polarisation": {"perpendicular to the ab plane": 2.72, "at 9° from a": 3.17, "at 9° from b": 3.37}, "birefringence_at_long_wavelengths": 0.231, "birefringence_at_589_nm": 0.654, "abbe_number": null, "onset_of_direct_absorption_at_1_per_μm_eV": 1.82, "onset_above_band_gap_eV": 0.26, "onset_of_direct_absorption_at_10_per_μm_eV": 2.19, "direct_absorption_at_589_nm_per_μm": 7.0, "efficiency_of_an_ideal_solar_cell_0.5_μm_thick_by_direct_absorption_percent": 23.8}, "structure": {"cell": {"a": 7.654, "b": 13.271, "c": 9.184, "beta": 106.22}, "sites": [["Cs", "2a", 0, 0, 0], ["Cs", "4g", 0, 0.3396, 0], ["Sc", "4h", 0, 0.1674, 0.5], ["Np", "2d", 0, 0.5, 0.5], ["Te", "4i", 0.2104, 0, 0.6843], ["Te", "8j", 0.2377, 0.3244, 0.6871]], "relaxed_in": "r²SCAN+rVV10", "starting_structure": "a calculated one from the Alexandria database"}, "ground_state": {"method": "r²SCAN+rVV10", "program": "dft", "energy_above_hull_meV_per_atom": 0, "magnetic_order": "antiferromagnetic"}, "notes_on_the_results": {"notes": ["Every transition is moved up by 0.66 eV, which makes the least direct gap 1.57 eV, as in HSE06. That is also its band gap, to within 0.02 eV.", "The transition across r²SCAN+rVV10's least direct gap is weak: its Kane energy 2|p|²/m is 0.07 eV, as a mean over polarisations. The first transition at that point whose mean Kane energy is 1 eV or more lies 1.33 eV higher.", "Some polarisation reaches 1 per μm at 1.72 eV, and at 2.03 eV all of them do, a spread of 0.31 eV. The first polarisation lies at 40° from a and the last at 31° from c, 83° apart.", "Up to 9 eV, the mean ε₂, smoothed by 0.1 eV, has peaks of 3.2 at 2.3 eV, 7.9 at 3.2 eV, 6.4 at 4.8 eV and 7.6 at 6.8 eV.", "Light of 589 nm lies above the direct gap, so the index there is the real part of a complex one, which we haven't tested and which can change fast with the wavelength. The mean index doesn't rise from 656 nm to 486, where it is 3.02 and 2.73, so it has no Abbe number.", "Sunlight (AM1.5G) offers 26.9 mA/cm² above the band gap of 1.56 eV, of which a film 500 nm thick on a mirror, with no reflection at its front, absorbs 20.5. With only the radiative loss of a perfect absorber with that gap, a film's efficiency would be 23.8%.", "The remaining notes are on the crystal's structure and ground state.", "In its magnetic order, a distortion strains the crystal by up to 0.2%, which is averaged out in the structure that is given."]}, "run_times": {"this_property": ["HSE06 single point with band energies, 2 runs (24 atoms, 8 k-points, bands at 5 k-points, spin-polarised): 41 to 62 min each on 32 vCPUs (Intel Xeon).", "PBEsol+U single point, 2 runs (24 atoms, 4 k-points, spin-polarised): 69 s to 15 min each on 4 vCPUs (Intel Xeon).", "PBEsol+U search for the lowest filling of the orbitals (24 atoms, 4 k-points, spin-polarised, light settings): 12 min on 4 vCPUs (Intel Xeon).", "r²SCAN+rVV10 single point with independent-particle optics, with its SCF unconverged, 4 runs (24 atoms, 60 k-points, spin-polarised): from 9.6 min (195 empty bands) to 23 min (1 k-point for the optics, 85 empty bands) on 16 vCPUs (Intel Xeon), summing to 66 min.", "r²SCAN+rVV10 single point with independent-particle optics, 2 runs (24 atoms, 60 k-points, spin-polarised): 50 min (1 k-point for the optics, 85 empty bands) and 2.6 h (195 empty bands, k·p interpolation between the k-points) on 32 vCPUs (Intel Xeon).", "Together these used 183 vCPU-hours."]}}